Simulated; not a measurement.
{"formula": "NiSnTeO6", "space_group": "P-31c", "property": "altermagnetism and spin splitting", "method": {"name": "r²SCAN+U (U = 2.4 eV on Ni)", "program": "dft", "known_error": "Its classing of a given order agreed with a second analysis for all 137 antiferromagnets in our tests, and r²SCAN overstated the largest splitting by 40% in the one metal that we set against photoemission (Yang et al., arXiv:2405.12575)."}, "notes": ["These values belong to the calculated collinear order, which may well not be the real one, and another order would have others.", "In the calculated order, spins are opposed in all of the Ni–Ni pairs at 4.42 Å and in none at 5.20 Å. The real crystal's pattern can be another.", "The remaining notes are on the crystal's structure and ground state.", "In our tests on oxides of divalent Mn or Ni, the gap in r²SCAN with a U was mostly too narrow, by up to 1.8 eV.", "r²SCAN+U can choose the wrong magnetic order, or give one to a crystal that really has none."], "structure": {"cell": {"a": 5.196, "c": 8.834}, "sites": [["Ni", "2b", 0, 0, 0], ["Sn", "2c", "1/3", "2/3", 0.25], ["Te", "2d", "2/3", "1/3", 0.25], ["O", "12i", -0.0189, 0.3392, 0.13]], "relaxed_in": "r²SCAN+U (U = 2.4 eV on Ni)", "starting_structure": "a guess, made by putting other elements into a known structure and scaling its cell"}, "values": {"is_altermagnet": true, "largest_spin_moment_within_a_sphere_μB": 1.76, "wave_type": "g", "mean_splitting_in_the_top_1_eV_of_filled_states_eV": 0.016, "mean_splitting_in_the_bottom_1_eV_of_empty_states_eV": 0.009, "largest_splitting_in_those_filled_states_eV": 0.149, "is_clearly_below_other_sorts_of_order": null, "best_other_order_less_best_altermagnet_meV_per_magnetic_atom": 1.7}, "ground_state": {"method": "r²SCAN+U", "program": "dft", "energy_above_hull_meV_per_atom": 94, "magnetic_order": "antiferromagnetic"}, "notes_on_the_results": {"notes": ["It is an altermagnet, of g-wave type. No translation or inversion takes one spin's atoms to the other's, but a twofold rotation does. So the two spins' bands are split, with a sign that changes across four surfaces through Γ. Of the orders that were searched, the best that isn't an altermagnet lies 1.7 meV per Ni higher. That compares the best order of each sort on the structure and k-points of the search's rougher runs, and so leaves out what each gains by relaxing. An order that alternates from cell to cell is no altermagnet. For each of the 3 distinct ways to double the cell, the one that is most like this order was also run, with no atom moved from this order's own relaxed structure. The lowest of those, which alternates across the (001) planes, lies 2.6 meV per Ni higher. The energy that is given for the best other order counts the lowest of the doubled cells too.", "The splittings leave out spin–orbit coupling, and are between each band and the same band of the other spin at its k-point. A mean splitting is over a mesh of 1,009 k-points that is skewed to keep off the planes where symmetry allows no splitting. The largest splitting found in the top 1 eV of the filled states is 0.15 eV, between −0.84 and −0.69 eV from the valence top, at a point near k = (0.24, 0, 0.23). Bands are paired in order of energy, which understates a splitting where they cross. Here k is in the reciprocal axes of the conventional cell.", "The remaining notes are on the crystal's structure and ground state.", "The crystal lies 94 meV per atom above another structure of this formula, one built by analogy with a form of NiPtTeO₆, in space group P4_2nm."]}, "run_times": {"this_property": ["r²SCAN+U single point with band energies, 2 runs (18 atoms, 245 k-points, bands at 252 k-points, spin-polarised): 30 to 34 s each on 16 vCPUs (AMD EPYC).", "r²SCAN+U single point, 4 runs (spin-polarised): from 11 s (18 atoms, 144 k-points) to 35 s (36 atoms, 72 k-points) on 16 vCPUs (AMD EPYC), summing to 86 s.", "Together these used 40 vCPU-minutes."]}}